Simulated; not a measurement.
{"material": "amorphous Ta₀.₇Al₀.₃O₁.₈₉N₀.₂₁ on 4H-SiC", "family": "amorphous insulators on GaN and silicon carbide", "design": {"channel": "4H-SiC", "host": "Ta", "guest": "Al", "share": 0.3, "nitrogen": 0.1}, "what": "one periodic stack of amorphous Ta₀.₇Al₀.₃O₁.₈₉N₀.₂₁ and 4H-SiC(0001), with two interfaces", "formula": "Al9Ta21C120H24N8O66Si120", "method": "Quenched from the melt with the learned potential PET-MAD, and partly relaxed in r²SCAN with the channel's inner planes held. The barriers use this stack's line-up, HSE06 edges for the channel, and dielectric-dependent PBE0 edges for the vibrating glass. The channel is two mirrored halves, whose backs are capped with hydrogen and face each other across a gap.", "check_against_measurements": {"summary": "Barriers for holes were compared with 18 photoemission values from three groups, mostly of simple oxides on GaN. A change of insulator within one group's values was 0.63 eV off, against 1.03 eV for predicting no change, but among the metal oxides alone it was hardly better than predicting no change. Barriers for electrons failed the same check (1.6 eV off, no better than no change), and oxynitrides, the interface's own dipole and the other properties are unchecked.", "properties": {"barrier for holes": {"bar": "missed, with an error in a change of 0.63 eV, where 0.5 was allowed and predicting no change gives 1.03", "least_change_taken_as_resolved": "0.65 eV"}}, "failed": {"barrier for electrons": "an error in a change of 1.63 eV, against a bar of 0.50 and 1.60 for predicting no change"}}, "known_limit": "Against 12 measured cases on GaN and SiC, ten of this method's conduction edges were within about 0.8 eV, as often high as low. MgO's was about 3 eV too low, and that of an oxide of Al and Ti 1.5 eV too high. So a change in the barrier for electrons between insulators was no better than predicting none.", "caveats": ["By our own rule, a cell is partly crystallised if its cations' strongest Bragg peak is over half a perfect crystal's. Glassy ones have 0.15 to 0.4 of it, and some lie between.", "The hybrid's gaps of these glasses can miss those of real films by about 2 eV either way. Silica's is 9.9 eV against a measured 8.9 (Afanas'ev and Stesmans, 2000), and MgO's barriers on GaN are 2.3 eV for holes and 0.1 for electrons, against a measured 1.2 and 2.8 (Supardan and colleagues, 2019)."], "quench_ps": 13.8, "partly_crystallised": false, "strongest_bragg_peak_of_the_cations": 0.283, "barriers_ev": {"electrons": -0.248, "holes": 2.373}, "r2scan_gap_at_one_k_point_ev": 1.069, "largest_force_left_ev_angstrom": 0.128, "structure_from_learned_potential": {"lattice_angstrom": [[9.228, 5.328, 0.0], [-9.228, 5.328, 0.0], [0.0, 0.0, 45.454]], "sites_fractional": [["Si", 0.9993, 0.5051, 0.5999], ["Si", 0.1639, 0.8349, 0.6016], ["Si", 0.9924, 0.9953, 0.6036], ["Si", 0.1659, 0.3401, 0.6034], ["Si", 0.3316, 0.6714, 0.6018], ["Si", 0.3293, 0.1661, 0.6036], ["Si", 0.494, 0.5028, 0.6029], ["Si", 0.6616, 0.8404, 0.6032], ["Si", 0.4975, 0.0057, 0.6011], ["Si", 0.6681, 0.3417, 0.6035], ["Si", 0.8312, 0.6682, 0.602], ["Si", 0.836, 0.1739, 0.6025], ["C", 0.1666, 0.6705, 0.5878], ["C", 0.3301, 0.0025, 0.5883], ["C", 0.1618, 0.1681, 0.5911], ["C", 0.3305, 0.5036, 0.5885], ["C", 0.4969, 0.8374, 0.5882], ["C", 0.4967, 0.3355, 0.5902], ["C", 0.6637, 0.671, 0.5903], ["C", 0.8309, 0.0033, 0.5895], ["C", 0.6672, 0.1724, 0.5895], ["C", 0.8323, 0.5041, 0.5875], ["C", 0.9974, 0.8343, 0.5883], ["C", 0.001, 0.338, 0.5882], ["Si", 0.1669, 0.6675, 0.5468], ["Si", 0.3327, 0.0005, 0.5472], ["Si", 0.1656, 0.1668, 0.5483], ["Si", 0.3326, 0.5003, 0.5473], ["Si", 0.4995, 0.8338, 0.5471], ["Si", 0.4993, 0.3335, 0.5481], ["Si", 0.666, 0.6674, 0.5479], ["Si", 0.8329, 0.0004, 0.5478], ["Si", 0.6671, 0.168, 0.5477], ["Si", 0.8329, 0.5006, 0.5469], ["Si", 0.9996, 0.8335, 0.5472], ["Si", 0.0004, 0.3339, 0.5471], ["C", 0.1667, 0.5, 0.5338], ["C", 0.3333, 0.8333, 0.5338], ["C", 0.1667, 1.0, 0.5338], ["C", 0.3333, 0.3333, 0.5338], ["C", 0.5, 0.6667, 0.5338], ["C", 0.5, 0.1667, 0.5338], ["C", 0.6667, 0.5, 0.5338], ["C", 0.8333, 0.8333, 0.5338], ["C", 0.6667, 1.0, 0.5338], ["C", 0.8333, 0.3333, 0.5338], ["C", 0.0, 0.6667, 0.5338], ["C", 0.0, 0.1667, 0.5338], ["Si", 0.1667, 0.5, 0.4921], ["Si", 0.3333, 0.8333, 0.4921], ["Si", 0.1667, 1.0, 0.4921], ["Si", 0.3333, 0.3333, 0.4921], ["Si", 0.5, 0.6667, 0.4921], ["Si", 0.5, 0.1667, 0.4921], ["Si", 0.6667, 0.5, 0.4921], ["Si", 0.8333, 0.8333, 0.4921], ["Si", 0.6667, 1.0, 0.4921], ["Si", 0.8333, 0.3333, 0.4921], ["Si", 0.0, 0.6667, 0.4921], ["Si", 0.0, 0.1667, 0.4921], ["C", 0.1667, 0.6667, 0.4782], ["C", 0.3333, 0.0, 0.4782], ["C", 0.1667, 0.1667, 0.4782], ["C", 0.3333, 0.5, 0.4782], ["C", 0.5, 0.8333, 0.4782], ["C", 0.5, 0.3333, 0.4782], ["C", 0.6667, 0.6667, 0.4782], ["C", 0.8333, 0.0, 0.4782], ["C", 0.6667, 0.1667, 0.4782], ["C", 0.8333, 0.5, 0.4782], ["C", 0.0, 0.8333, 0.4782], ["C", 0.0, 0.3333, 0.4782], ["Si", 0.1667, 0.6667, 0.4367], ["Si", 0.3333, 0.0, 0.4367], ["Si", 0.1667, 0.1667, 0.4367], ["Si", 0.3333, 0.5, 0.4367], ["Si", 0.5, 0.8333, 0.4367], ["Si", 0.5, 0.3333, 0.4367], ["Si", 0.6667, 0.6667, 0.4367], ["Si", 0.8333, 0.0, 0.4367], ["Si", 0.6667, 0.1667, 0.4367], ["Si", 0.8333, 0.5, 0.4367], ["Si", 0.0, 0.8333, 0.4367], ["Si", 0.0, 0.3333, 0.4367], ["C", 1.0, 0.5, 0.423], ["C", 0.1667, 0.8333, 0.423], ["C", 0.0, 0.0, 0.423], ["C", 0.1667, 0.3333, 0.423], ["C", 0.3333, 0.6667, 0.423], ["C", 0.3333, 0.1667, 0.423], ["C", 0.5, 0.5, 0.423], ["C", 0.6667, 0.8333, 0.423], ["C", 0.5, 1.0, 0.423], ["C", 0.6667, 0.3333, 0.423], ["C", 0.8333, 0.6667, 0.423], ["C", 0.8333, 0.1667, 0.423], ["Si", 1.0, 0.5, 0.3813], ["Si", 0.1667, 0.8333, 0.3813], ["Si", 0.0, 0.0, 0.3813], ["Si", 0.1667, 0.3333, 0.3813], ["Si", 0.3333, 0.6667, 0.3813], ["Si", 0.3333, 0.1667, 0.3813], ["Si", 0.5, 0.5, 0.3813], ["Si", 0.6667, 0.8333, 0.3813], ["Si", 0.5, 1.0, 0.3813], ["Si", 0.6667, 0.3333, 0.3813], ["Si", 0.8333, 0.6667, 0.3813], ["Si", 0.8333, 0.1667, 0.3813], ["C", 0.1667, 0.6667, 0.3675], ["C", 0.3333, 0.0, 0.3675], ["C", 0.1667, 0.1667, 0.3675], ["C", 0.3333, 0.5, 0.3675], ["C", 0.5, 0.8333, 0.3675], ["C", 0.5, 0.3333, 0.3675], ["C", 0.6667, 0.6667, 0.3675], ["C", 0.8333, 0.0, 0.3675], ["C", 0.6667, 0.1667, 0.3675], ["C", 0.8333, 0.5, 0.3675], ["C", 0.0, 0.8333, 0.3675], ["C", 0.0, 0.3333, 0.3675], ["H", 0.1667, 0.6667, 0.3439], ["H", 0.3333, 0.0, 0.3439], ["H", 0.1667, 0.1667, 0.3439], ["H", 0.3333, 0.5, 0.3439], ["H", 0.5, 0.8333, 0.3439], ["H", 0.5, 0.3333, 0.3439], ["H", 0.6667, 0.6667, 0.3439], ["H", 0.8333, 0.0, 0.3439], ["H", 0.6667, 0.1667, 0.3439], ["H", 0.8333, 0.5, 0.3439], ["H", 0.0, 0.8333, 0.3439], ["H", 0.0, 0.3333, 0.3439], ["Si", 0.0006, 0.5001, 0.9988], ["Si", 0.1633, 0.8293, 0.9977], ["Si", 0.0029, 0.9998, 0.001], ["Si", 0.1671, 0.3302, 0.9992], ["Si", 0.3355, 0.6694, 0.9976], ["Si", 0.3374, 0.1664, 0.9977], ["Si", 0.5064, 0.5022, 0.9986], ["Si", 0.6687, 0.8359, 1.0], ["Si", 0.4999, 0.999, 0.0006], ["Si", 0.6665, 0.3318, 0.9986], ["Si", 0.8319, 0.6674, 0.0024], ["Si", 0.8323, 0.1656, 0.0013], ["C", 0.1683, 0.6662, 0.0129], ["C", 0.3316, 0.9974, 0.0126], ["C", 0.1711, 0.1669, 0.0134], ["C", 0.3349, 0.5003, 0.0113], ["C", 0.5005, 0.8337, 0.0139], ["C", 0.5013, 0.3334, 0.0132], ["C", 0.6667, 0.6691, 0.0145], ["C", 0.8355, 0.0008, 0.0144], ["C", 0.6662, 0.166, 0.0138], ["C", 0.8324, 0.4981, 0.0137], ["C", 0.0013, 0.8333, 0.0143], ["C", 0.0009, 0.3332, 0.0133], ["Si", 0.1673, 0.6669, 0.0545], ["Si", 0.3325, 0.9991, 0.0546], ["Si", 0.1682, 0.1671, 0.055], ["Si", 0.3335, 0.5, 0.0542], ["Si", 0.4996, 0.8332, 0.0552], ["Si", 0.5002, 0.3334, 0.0547], ["Si", 0.6663, 0.667, 0.0556], ["Si", 0.8335, 0.9999, 0.0556], ["Si", 0.6663, 0.1666, 0.0554], ["Si", 0.8328, 0.4991, 0.0552], ["Si", 0.0008, 0.8335, 0.0555], ["Si", 0.0004, 0.3338, 0.0551], ["C", 0.1667, 0.5, 0.0691], ["C", 0.3333, 0.8333, 0.0691], ["C", 0.1667, 1.0, 0.0691], ["C", 0.3333, 0.3333, 0.0691], ["C", 0.5, 0.6667, 0.0691], ["C", 0.5, 0.1667, 0.0691], ["C", 0.6667, 0.5, 0.0691], ["C", 0.8333, 0.8333, 0.0691], ["C", 0.6667, 1.0, 0.0691], ["C", 0.8333, 0.3333, 0.0691], ["C", 0.0, 0.6667, 0.0691], ["C", 0.0, 0.1667, 0.0691], ["Si", 0.1667, 0.5, 0.1108], ["Si", 0.3333, 0.8333, 0.1108], ["Si", 0.1667, 1.0, 0.1108], ["Si", 0.3333, 0.3333, 0.1108], ["Si", 0.5, 0.6667, 0.1108], ["Si", 0.5, 0.1667, 0.1108], ["Si", 0.6667, 0.5, 0.1108], ["Si", 0.8333, 0.8333, 0.1108], ["Si", 0.6667, 1.0, 0.1108], ["Si", 0.8333, 0.3333, 0.1108], ["Si", 0.0, 0.6667, 0.1108], ["Si", 0.0, 0.1667, 0.1108], ["C", 0.1667, 0.6667, 0.1247], ["C", 0.3333, 0.0, 0.1247], ["C", 0.1667, 0.1667, 0.1247], ["C", 0.3333, 0.5, 0.1247], ["C", 0.5, 0.8333, 0.1247], ["C", 0.5, 0.3333, 0.1247], ["C", 0.6667, 0.6667, 0.1247], ["C", 0.8333, 0.0, 0.1247], ["C", 0.6667, 0.1667, 0.1247], ["C", 0.8333, 0.5, 0.1247], ["C", 0.0, 0.8333, 0.1247], ["C", 0.0, 0.3333, 0.1247], ["Si", 0.1667, 0.6667, 0.1662], ["Si", 0.3333, 0.0, 0.1662], ["Si", 0.1667, 0.1667, 0.1662], ["Si", 0.3333, 0.5, 0.1662], ["Si", 0.5, 0.8333, 0.1662], ["Si", 0.5, 0.3333, 0.1662], ["Si", 0.6667, 0.6667, 0.1662], ["Si", 0.8333, 0.0, 0.1662], ["Si", 0.6667, 0.1667, 0.1662], ["Si", 0.8333, 0.5, 0.1662], ["Si", 0.0, 0.8333, 0.1662], ["Si", 0.0, 0.3333, 0.1662], ["C", 1.0, 0.5, 0.1799], ["C", 0.1667, 0.8333, 0.1799], ["C", 0.0, 0.0, 0.1799], ["C", 0.1667, 0.3333, 0.1799], ["C", 0.3333, 0.6667, 0.1799], ["C", 0.3333, 0.1667, 0.1799], ["C", 0.5, 0.5, 0.1799], ["C", 0.6667, 0.8333, 0.1799], ["C", 0.5, 1.0, 0.1799], ["C", 0.6667, 0.3333, 0.1799], ["C", 0.8333, 0.6667, 0.1799], ["C", 0.8333, 0.1667, 0.1799], ["Si", 1.0, 0.5, 0.2216], ["Si", 0.1667, 0.8333, 0.2216], ["Si", 0.0, 0.0, 0.2216], ["Si", 0.1667, 0.3333, 0.2216], ["Si", 0.3333, 0.6667, 0.2216], ["Si", 0.3333, 0.1667, 0.2216], ["Si", 0.5, 0.5, 0.2216], ["Si", 0.6667, 0.8333, 0.2216], ["Si", 0.5, 1.0, 0.2216], ["Si", 0.6667, 0.3333, 0.2216], ["Si", 0.8333, 0.6667, 0.2216], ["Si", 0.8333, 0.1667, 0.2216], ["C", 0.1667, 0.6667, 0.2355], ["C", 0.3333, 0.0, 0.2355], ["C", 0.1667, 0.1667, 0.2355], ["C", 0.3333, 0.5, 0.2355], ["C", 0.5, 0.8333, 0.2355], ["C", 0.5, 0.3333, 0.2355], ["C", 0.6667, 0.6667, 0.2355], ["C", 0.8333, 0.0, 0.2355], ["C", 0.6667, 0.1667, 0.2355], ["C", 0.8333, 0.5, 0.2355], ["C", 0.0, 0.8333, 0.2355], ["C", 0.0, 0.3333, 0.2355], ["H", 0.1667, 0.6667, 0.259], ["H", 0.3333, 0.0, 0.259], ["H", 0.1667, 0.1667, 0.259], ["H", 0.3333, 0.5, 0.259], ["H", 0.5, 0.8333, 0.259], ["H", 0.5, 0.3333, 0.259], ["H", 0.6667, 0.6667, 0.259], ["H", 0.8333, 0.0, 0.259], ["H", 0.6667, 0.1667, 0.259], ["H", 0.8333, 0.5, 0.259], ["H", 0.0, 0.8333, 0.259], ["H", 0.0, 0.3333, 0.259], ["O", 0.0599, 0.5346, 0.8083], ["N", 0.6472, 0.6827, 0.9074], ["Al", 0.6369, 0.0236, 0.7316], ["Ta", 0.3076, 0.0387, 0.6744], ["O", 0.2686, 0.2781, 0.7496], ["Ta", 0.4629, 0.5255, 0.7889], ["O", 0.1455, 0.305, 0.9631], ["O", 0.5618, 0.3867, 0.9139], ["O", 0.017, 0.2785, 0.9107], ["O", 0.4331, 0.3403, 0.7996], ["O", 0.4999, 0.6939, 0.8139], ["O", 0.8988, 0.2421, 0.813], ["O", 0.3065, 0.7646, 0.7878], ["O", 0.0005, 0.5131, 0.6363], ["Ta", 0.9832, 0.3374, 0.6673], ["O", 0.8354, 0.1606, 0.9643], ["O", 0.6432, 0.8584, 0.6387], ["O", 0.6895, 0.3706, 0.6382], ["O", 0.9844, 0.2207, 0.6977], ["O", 0.87, 0.6041, 0.9175], ["Ta", 0.7058, 0.156, 0.7989], ["Al", 0.5133, 0.8443, 0.9481], ["O", 0.5572, 0.3652, 0.854], ["Ta", 0.0973, 0.3875, 0.8202], ["Ta", 0.4807, 0.2168, 0.8232], ["O", 0.6569, 0.9465, 0.8055], ["O", 0.898, 0.5578, 0.7634], ["O", 0.6872, 0.331, 0.799], ["Al", 0.455, 0.8448, 0.8141], ["O", 0.9903, 0.1357, 0.7545], ["Ta", 0.6856, 0.5681, 0.9324], ["O", 0.3554, 0.1613, 0.9621], ["O", 0.4676, 0.5066, 0.6385], ["O", 0.6552, 0.3118, 0.9628], ["O", 0.8342, 0.6597, 0.6382], ["Ta", 0.9548, 0.8299, 0.671], ["Ta", 0.1145, 0.3037, 0.7308], ["O", 0.7318, 0.153, 0.7587], ["O", 0.6635, 0.8471, 0.9643], ["O", 0.9655, 0.9565, 0.6387], ["Ta", 0.5235, 0.8922, 0.6663], ["O", 0.7674, 0.8062, 0.8534], ["Al", 0.1637, 0.3472, 0.8896], ["Al", 0.7231, 0.4826, 0.777], ["O", 0.165, 0.5293, 0.679], ["N", 0.473, 0.0477, 0.798], ["Ta", 0.3497, 0.5156, 0.669], ["O", 0.903, 0.9942, 0.9133], ["Ta", 0.0873, 0.6011, 0.7676], ["O", 0.654, 0.8687, 0.7373], ["O", 0.7249, 0.0187, 0.868], ["O", 0.1593, 0.4354, 0.8585], ["Ta", 0.9797, 0.1521, 0.9434], ["Ta", 0.735, 0.8724, 0.8936], ["Ta", 0.5503, 0.0171, 0.8756], ["O", 0.1272, 0.2125, 0.8148], ["Ta", 0.0792, 0.0862, 0.7843], ["N", 0.4213, 0.1878, 0.7011], ["Al", 0.8429, 0.5088, 0.6572], ["N", 0.6817, 0.6209, 0.7943], ["O", 0.1366, 0.8099, 0.9622], ["O", 0.8539, 0.3839, 0.682], ["O", 0.0042, 0.0116, 0.9651], ["O", 0.506, 0.0018, 0.9629], ["O", 0.6205, 0.1605, 0.8439], ["O", 0.1704, 0.3646, 0.6399], ["O", 0.4935, 0.0081, 0.6371], ["O", 0.2112, 0.0249, 0.775], ["Al", 0.984, 0.6543, 0.9482], ["O", 0.2799, 0.2844, 0.8913], ["O", 0.5308, 0.5053, 0.6946], ["O", 0.2688, 0.367, 0.699], ["O", 0.5667, 0.8937, 0.9103], ["O", 0.5379, 0.518, 0.9635], ["O", 0.7899, 0.7783, 0.6955], ["O", 0.1588, 0.8258, 0.6375], ["O", 0.4563, 0.9799, 0.7368], ["O", 0.8641, 0.1983, 0.638], ["O", 0.3254, 0.8579, 0.6798], ["O", 0.6463, 0.0284, 0.6923], ["Ta", 0.606, 0.7034, 0.7158], ["Ta", 0.4391, 0.3438, 0.7224], ["N", 0.4813, 0.1116, 0.9042], ["O", 0.9114, 0.9215, 0.7968], ["O", 0.3347, 0.115, 0.8497], ["O", 0.5993, 0.4043, 0.7471], ["Ta", 0.723, 0.7989, 0.8146], ["Al", 0.165, 0.6913, 0.6634], ["Al", 0.5047, 0.1601, 0.9455], ["O", 0.357, 0.6944, 0.9618], ["O", 0.3214, 0.1469, 0.6392], ["O", 0.4219, 0.8681, 0.851], ["N", 0.4736, 0.7084, 0.6882], ["Ta", 0.4399, 0.2569, 0.8859], ["O", 0.9957, 0.5096, 0.9633], ["O", 0.4797, 0.5731, 0.7481], ["O", 0.2649, 0.4728, 0.796], ["Ta", 0.3279, 0.9354, 0.7669], ["O", 0.1616, 0.777, 0.7463], ["O", 0.9902, 0.6684, 0.6786], ["N", 0.122, 0.974, 0.6888], ["N", 0.1035, 0.4602, 0.7447], ["O", 0.835, 0.6683, 0.9663], ["O", 0.3299, 0.6779, 0.6385]]}, "structure_after_r2scan": {"lattice_angstrom": [[9.228, 5.328, 0.0], [-9.228, 5.328, 0.0], [0.0, 0.0, 45.454]], "sites_fractional": [["Si", 0.9999, 0.5037, 0.6007], ["Si", 0.1651, 0.8349, 0.6018], ["Si", 0.9966, 0.997, 0.6033], ["Si", 0.166, 0.3384, 0.6027], ["Si", 0.333, 0.6712, 0.6013], ["Si", 0.3325, 0.167, 0.6035], ["Si", 0.4959, 0.5015, 0.6028], ["Si", 0.664, 0.8393, 0.6028], ["Si", 0.4986, 0.0048, 0.6022], ["Si", 0.6703, 0.3419, 0.6044], ["Si", 0.8335, 0.6681, 0.6027], ["Si", 0.8365, 0.172, 0.603], ["C", 0.1669, 0.6696, 0.5883], ["C", 0.3318, 0.0019, 0.5887], ["C", 0.1648, 0.1686, 0.5907], ["C", 0.332, 0.5032, 0.5885], ["C", 0.4985, 0.8375, 0.5884], ["C", 0.4995, 0.3356, 0.5902], ["C", 0.6654, 0.67, 0.5906], ["C", 0.8332, 0.0031, 0.5896], ["C", 0.6679, 0.1714, 0.5904], ["C", 0.8339, 0.5037, 0.588], ["C", 0.9989, 0.8342, 0.5885], ["C", 0.0006, 0.3369, 0.5884], ["Si", 0.1667, 0.6672, 0.5469], ["Si", 0.333, 0.0002, 0.5473], ["Si", 0.1662, 0.1669, 0.5481], ["Si", 0.3329, 0.5003, 0.5472], ["Si", 0.4997, 0.834, 0.5471], ["Si", 0.5, 0.3335, 0.5481], ["Si", 0.6665, 0.6671, 0.548], ["Si", 0.8333, 0.0005, 0.5478], ["Si", 0.667, 0.1677, 0.548], ["Si", 0.8332, 0.5005, 0.5471], ["Si", 0.9997, 0.8332, 0.5473], ["Si", 0.0, 0.3337, 0.5471], ["C", 0.1667, 0.5, 0.5338], ["C", 0.3333, 0.8333, 0.5338], ["C", 0.1667, 1.0, 0.5338], ["C", 0.3333, 0.3333, 0.5338], ["C", 0.5, 0.6667, 0.5338], ["C", 0.5, 0.1667, 0.5338], ["C", 0.6667, 0.5, 0.5338], ["C", 0.8333, 0.8333, 0.5338], ["C", 0.6667, 1.0, 0.5338], ["C", 0.8333, 0.3333, 0.5338], ["C", 0.0, 0.6667, 0.5338], ["C", 0.0, 0.1667, 0.5338], ["Si", 0.1667, 0.5, 0.4921], ["Si", 0.3333, 0.8333, 0.4921], ["Si", 0.1667, 1.0, 0.4921], ["Si", 0.3333, 0.3333, 0.4921], ["Si", 0.5, 0.6667, 0.4921], ["Si", 0.5, 0.1667, 0.4921], ["Si", 0.6667, 0.5, 0.4921], ["Si", 0.8333, 0.8333, 0.4921], ["Si", 0.6667, 1.0, 0.4921], ["Si", 0.8333, 0.3333, 0.4921], ["Si", 0.0, 0.6667, 0.4921], ["Si", 0.0, 0.1667, 0.4921], ["C", 0.1667, 0.6667, 0.4782], ["C", 0.3333, 0.0, 0.4782], ["C", 0.1667, 0.1667, 0.4782], ["C", 0.3333, 0.5, 0.4782], ["C", 0.5, 0.8333, 0.4782], ["C", 0.5, 0.3333, 0.4782], ["C", 0.6667, 0.6667, 0.4782], ["C", 0.8333, 0.0, 0.4782], ["C", 0.6667, 0.1667, 0.4782], ["C", 0.8333, 0.5, 0.4782], ["C", 0.0, 0.8333, 0.4782], ["C", 0.0, 0.3333, 0.4782], ["Si", 0.1667, 0.6667, 0.4367], ["Si", 0.3333, 0.0, 0.4367], ["Si", 0.1667, 0.1667, 0.4367], ["Si", 0.3333, 0.5, 0.4367], ["Si", 0.5, 0.8333, 0.4367], ["Si", 0.5, 0.3333, 0.4367], ["Si", 0.6667, 0.6667, 0.4367], ["Si", 0.8333, 0.0, 0.4367], ["Si", 0.6667, 0.1667, 0.4367], ["Si", 0.8333, 0.5, 0.4367], ["Si", 0.0, 0.8333, 0.4367], ["Si", 0.0, 0.3333, 0.4367], ["C", 1.0, 0.5, 0.423], ["C", 0.1667, 0.8333, 0.423], ["C", 0.0, 0.0, 0.423], ["C", 0.1667, 0.3333, 0.423], ["C", 0.3333, 0.6667, 0.423], ["C", 0.3333, 0.1667, 0.423], ["C", 0.5, 0.5, 0.423], ["C", 0.6667, 0.8333, 0.423], ["C", 0.5, 1.0, 0.423], ["C", 0.6667, 0.3333, 0.423], ["C", 0.8333, 0.6667, 0.423], ["C", 0.8333, 0.1667, 0.423], ["Si", 1.0, 0.5, 0.3813], ["Si", 0.1667, 0.8333, 0.3813], ["Si", 0.0, 0.0, 0.3813], ["Si", 0.1667, 0.3333, 0.3813], ["Si", 0.3333, 0.6667, 0.3813], ["Si", 0.3333, 0.1667, 0.3813], ["Si", 0.5, 0.5, 0.3813], ["Si", 0.6667, 0.8333, 0.3813], ["Si", 0.5, 1.0, 0.3813], ["Si", 0.6667, 0.3333, 0.3813], ["Si", 0.8333, 0.6667, 0.3813], ["Si", 0.8333, 0.1667, 0.3813], ["C", 0.1667, 0.6667, 0.3675], ["C", 0.3333, 0.0, 0.3675], ["C", 0.1667, 0.1667, 0.3675], ["C", 0.3333, 0.5, 0.3675], ["C", 0.5, 0.8333, 0.3675], ["C", 0.5, 0.3333, 0.3675], ["C", 0.6667, 0.6667, 0.3675], ["C", 0.8333, 0.0, 0.3675], ["C", 0.6667, 0.1667, 0.3675], ["C", 0.8333, 0.5, 0.3675], ["C", 0.0, 0.8333, 0.3675], ["C", 0.0, 0.3333, 0.3675], ["H", 0.1667, 0.6667, 0.3439], ["H", 0.3333, 0.0, 0.3439], ["H", 0.1667, 0.1667, 0.3439], ["H", 0.3333, 0.5, 0.3439], ["H", 0.5, 0.8333, 0.3439], ["H", 0.5, 0.3333, 0.3439], ["H", 0.6667, 0.6667, 0.3439], ["H", 0.8333, 0.0, 0.3439], ["H", 0.6667, 0.1667, 0.3439], ["H", 0.8333, 0.5, 0.3439], ["H", 0.0, 0.8333, 0.3439], ["H", 0.0, 0.3333, 0.3439], ["Si", 0.0006, 0.4965, 0.0001], ["Si", 0.1616, 0.8248, 0.9983], ["Si", 0.0022, 0.9961, 0.002], ["Si", 0.1642, 0.3255, 0.9994], ["Si", 0.3339, 0.6665, 0.9985], ["Si", 0.3374, 0.1623, 0.9983], ["Si", 0.5049, 0.4979, 0.9994], ["Si", 0.6671, 0.8322, 0.0005], ["Si", 0.4993, 0.9967, 0.0008], ["Si", 0.6671, 0.3302, 1.0], ["Si", 0.8307, 0.6631, 0.0024], ["Si", 0.832, 0.1624, 0.0017], ["C", 0.1676, 0.6633, 0.0137], ["C", 0.3305, 0.9934, 0.0128], ["C", 0.1711, 0.164, 0.0136], ["C", 0.3332, 0.4965, 0.0112], ["C", 0.5, 0.8316, 0.0143], ["C", 0.5005, 0.3302, 0.0138], ["C", 0.666, 0.6659, 0.0145], ["C", 0.8345, 0.9975, 0.0146], ["C", 0.666, 0.1636, 0.0139], ["C", 0.8326, 0.4959, 0.0144], ["C", 0.9995, 0.8294, 0.0144], ["C", 0.9999, 0.3296, 0.0137], ["Si", 0.1672, 0.6666, 0.0549], ["Si", 0.3322, 0.9981, 0.0547], ["Si", 0.1684, 0.1666, 0.0551], ["Si", 0.333, 0.4992, 0.0543], ["Si", 0.4995, 0.833, 0.0554], ["Si", 0.4999, 0.3327, 0.055], ["Si", 0.6663, 0.6666, 0.0556], ["Si", 0.8332, 0.9993, 0.0557], ["Si", 0.6664, 0.1662, 0.0555], ["Si", 0.8328, 0.4988, 0.0555], ["Si", 0.0003, 0.8327, 0.0556], ["Si", 0.0002, 0.333, 0.0553], ["C", 0.1667, 0.5, 0.0691], ["C", 0.3333, 0.8333, 0.0691], ["C", 0.1667, 1.0, 0.0691], ["C", 0.3333, 0.3333, 0.0691], ["C", 0.5, 0.6667, 0.0691], ["C", 0.5, 0.1667, 0.0691], ["C", 0.6667, 0.5, 0.0691], ["C", 0.8333, 0.8333, 0.0691], ["C", 0.6667, 1.0, 0.0691], ["C", 0.8333, 0.3333, 0.0691], ["C", 0.0, 0.6667, 0.0691], ["C", 0.0, 0.1667, 0.0691], ["Si", 0.1667, 0.5, 0.1108], ["Si", 0.3333, 0.8333, 0.1108], ["Si", 0.1667, 1.0, 0.1108], ["Si", 0.3333, 0.3333, 0.1108], ["Si", 0.5, 0.6667, 0.1108], ["Si", 0.5, 0.1667, 0.1108], ["Si", 0.6667, 0.5, 0.1108], ["Si", 0.8333, 0.8333, 0.1108], ["Si", 0.6667, 1.0, 0.1108], ["Si", 0.8333, 0.3333, 0.1108], ["Si", 0.0, 0.6667, 0.1108], ["Si", 0.0, 0.1667, 0.1108], ["C", 0.1667, 0.6667, 0.1247], ["C", 0.3333, 0.0, 0.1247], ["C", 0.1667, 0.1667, 0.1247], ["C", 0.3333, 0.5, 0.1247], ["C", 0.5, 0.8333, 0.1247], ["C", 0.5, 0.3333, 0.1247], ["C", 0.6667, 0.6667, 0.1247], ["C", 0.8333, 0.0, 0.1247], ["C", 0.6667, 0.1667, 0.1247], ["C", 0.8333, 0.5, 0.1247], ["C", 0.0, 0.8333, 0.1247], ["C", 0.0, 0.3333, 0.1247], ["Si", 0.1667, 0.6667, 0.1662], ["Si", 0.3333, 0.0, 0.1662], ["Si", 0.1667, 0.1667, 0.1662], ["Si", 0.3333, 0.5, 0.1662], ["Si", 0.5, 0.8333, 0.1662], ["Si", 0.5, 0.3333, 0.1662], ["Si", 0.6667, 0.6667, 0.1662], ["Si", 0.8333, 0.0, 0.1662], ["Si", 0.6667, 0.1667, 0.1662], ["Si", 0.8333, 0.5, 0.1662], ["Si", 0.0, 0.8333, 0.1662], ["Si", 0.0, 0.3333, 0.1662], ["C", 1.0, 0.5, 0.1799], ["C", 0.1667, 0.8333, 0.1799], ["C", 0.0, 0.0, 0.1799], ["C", 0.1667, 0.3333, 0.1799], ["C", 0.3333, 0.6667, 0.1799], ["C", 0.3333, 0.1667, 0.1799], ["C", 0.5, 0.5, 0.1799], ["C", 0.6667, 0.8333, 0.1799], ["C", 0.5, 1.0, 0.1799], ["C", 0.6667, 0.3333, 0.1799], ["C", 0.8333, 0.6667, 0.1799], ["C", 0.8333, 0.1667, 0.1799], ["Si", 1.0, 0.5, 0.2216], ["Si", 0.1667, 0.8333, 0.2216], ["Si", 0.0, 0.0, 0.2216], ["Si", 0.1667, 0.3333, 0.2216], ["Si", 0.3333, 0.6667, 0.2216], ["Si", 0.3333, 0.1667, 0.2216], ["Si", 0.5, 0.5, 0.2216], ["Si", 0.6667, 0.8333, 0.2216], ["Si", 0.5, 1.0, 0.2216], ["Si", 0.6667, 0.3333, 0.2216], ["Si", 0.8333, 0.6667, 0.2216], ["Si", 0.8333, 0.1667, 0.2216], ["C", 0.1667, 0.6667, 0.2355], ["C", 0.3333, 0.0, 0.2355], ["C", 0.1667, 0.1667, 0.2355], ["C", 0.3333, 0.5, 0.2355], ["C", 0.5, 0.8333, 0.2355], ["C", 0.5, 0.3333, 0.2355], ["C", 0.6667, 0.6667, 0.2355], ["C", 0.8333, 0.0, 0.2355], ["C", 0.6667, 0.1667, 0.2355], ["C", 0.8333, 0.5, 0.2355], ["C", 0.0, 0.8333, 0.2355], ["C", 0.0, 0.3333, 0.2355], ["H", 0.1667, 0.6667, 0.259], ["H", 0.3333, 0.0, 0.259], ["H", 0.1667, 0.1667, 0.259], ["H", 0.3333, 0.5, 0.259], ["H", 0.5, 0.8333, 0.259], ["H", 0.5, 0.3333, 0.259], ["H", 0.6667, 0.6667, 0.259], ["H", 0.8333, 0.0, 0.259], ["H", 0.6667, 0.1667, 0.259], ["H", 0.8333, 0.5, 0.259], ["H", 0.0, 0.8333, 0.259], ["H", 0.0, 0.3333, 0.259], ["O", 0.0834, 0.5038, 0.808], ["N", 0.6406, 0.6406, 0.9089], ["Al", 0.6448, 0.9992, 0.7323], ["Ta", 0.3333, 0.0394, 0.6721], ["O", 0.333, 0.3086, 0.7476], ["Ta", 0.4722, 0.4744, 0.783], ["O", 0.1346, 0.2926, 0.9635], ["O", 0.5404, 0.3344, 0.9175], ["O", 0.0145, 0.2466, 0.9087], ["O", 0.437, 0.295, 0.8002], ["O", 0.5035, 0.6549, 0.8065], ["O", 0.9152, 0.2086, 0.812], ["O", 0.3115, 0.735, 0.7865], ["O", 0.0037, 0.5113, 0.6375], ["Ta", 0.9844, 0.3319, 0.6676], ["O", 0.8341, 0.1531, 0.9646], ["O", 0.6478, 0.8562, 0.6383], ["O", 0.6932, 0.371, 0.6393], ["O", 0.0224, 0.2306, 0.6967], ["O", 0.8632, 0.5695, 0.9191], ["Ta", 0.7186, 0.1204, 0.8009], ["Al", 0.5085, 0.8385, 0.949], ["O", 0.5575, 0.323, 0.8553], ["Ta", 0.116, 0.3538, 0.8196], ["Ta", 0.4884, 0.1783, 0.8236], ["O", 0.6629, 0.9129, 0.8078], ["O", 0.911, 0.5158, 0.7661], ["O", 0.6968, 0.2937, 0.8021], ["Al", 0.4611, 0.8094, 0.8123], ["O", 0.0411, 0.1329, 0.7549], ["Ta", 0.6777, 0.5254, 0.9344], ["O", 0.3586, 0.156, 0.963], ["O", 0.4689, 0.5012, 0.6387], ["O", 0.6594, 0.3166, 0.9637], ["O", 0.8427, 0.6627, 0.6389], ["Ta", 0.9828, 0.8414, 0.6696], ["Ta", 0.1577, 0.2975, 0.7297], ["O", 0.7401, 0.1221, 0.7603], ["O", 0.6591, 0.8414, 0.9649], ["O", 0.9832, 0.9682, 0.6388], ["Ta", 0.5254, 0.8767, 0.6667], ["O", 0.7478, 0.7639, 0.854], ["Al", 0.16, 0.2977, 0.888], ["Al", 0.7375, 0.4444, 0.7799], ["O", 0.1685, 0.5262, 0.6794], ["N", 0.4778, 0.0088, 0.7978], ["Ta", 0.342, 0.513, 0.6663], ["O", 0.8831, 0.9578, 0.9159], ["Ta", 0.1056, 0.576, 0.7677], ["O", 0.6717, 0.8519, 0.7379], ["O", 0.7227, 0.9873, 0.8707], ["O", 0.1773, 0.3997, 0.8577], ["Ta", 0.9733, 0.1351, 0.9439], ["Ta", 0.7212, 0.8309, 0.8957], ["Ta", 0.5437, 0.9749, 0.8753], ["O", 0.1299, 0.1645, 0.8182], ["Ta", 0.0754, 0.0437, 0.7868], ["N", 0.4557, 0.1842, 0.6985], ["Al", 0.842, 0.5088, 0.6595], ["N", 0.681, 0.5691, 0.7967], ["O", 0.1323, 0.8009, 0.9629], ["O", 0.8593, 0.3807, 0.6838], ["O", 0.0039, 0.0024, 0.966], ["O", 0.5091, 0.0014, 0.9632], ["O", 0.6279, 0.1217, 0.8434], ["O", 0.1676, 0.3613, 0.6392], ["O", 0.4897, 0.0018, 0.6387], ["O", 0.2204, 0.0029, 0.777], ["Al", 0.983, 0.6422, 0.9489], ["O", 0.2612, 0.2191, 0.8918], ["O", 0.6356, 0.5196, 0.6973], ["O", 0.32, 0.381, 0.6963], ["O", 0.5513, 0.8532, 0.9104], ["O", 0.5364, 0.5057, 0.9642], ["O", 0.8267, 0.808, 0.6943], ["O", 0.1606, 0.826, 0.6382], ["O", 0.464, 0.9576, 0.7366], ["O", 0.8628, 0.1923, 0.6389], ["O", 0.3311, 0.8454, 0.6803], ["O", 0.6519, 0.0087, 0.6928], ["Ta", 0.6387, 0.7004, 0.7126], ["Ta", 0.4961, 0.353, 0.7188], ["N", 0.4827, 0.0763, 0.9046], ["O", 0.9038, 0.877, 0.7965], ["O", 0.3445, 0.0673, 0.8507], ["O", 0.6099, 0.3681, 0.751], ["Ta", 0.7154, 0.7512, 0.8146], ["Al", 0.1664, 0.6865, 0.6632], ["Al", 0.5094, 0.1637, 0.9449], ["O", 0.353, 0.6918, 0.963], ["O", 0.3312, 0.1525, 0.6391], ["O", 0.4255, 0.8225, 0.8497], ["N", 0.4895, 0.6916, 0.6867], ["Ta", 0.4324, 0.211, 0.8859], ["O", 0.9968, 0.5013, 0.9648], ["O", 0.5256, 0.567, 0.744], ["O", 0.2783, 0.424, 0.7952], ["Ta", 0.3346, 0.9108, 0.7665], ["O", 0.1612, 0.7518, 0.7476], ["O", 0.9981, 0.6677, 0.6796], ["N", 0.1513, 0.9792, 0.6887], ["N", 0.1396, 0.4469, 0.744], ["O", 0.8312, 0.654, 0.9662], ["O", 0.3306, 0.6771, 0.6383]]}, "definitions": "The barrier for holes is the channel's valence edge less the insulator's, and that for electrons is the insulator's conduction edge less the channel's. By our own rule, the glass's valence edge passes over one filled level for every 20 anions, which in oxides usually puts it 0.2 to 0.7 eV under the highest, and with nitrogen can put it further. Its conduction edge passes over up to as many empty levels that are spread over fewer than ten atoms.", "run_times": ["r²SCAN and HSE06 on the channel's crystal (8 atoms): 8 s on 16 vCPUs (Intel Xeon).", "melt, quench and vibrations of the glass with PET-MAD, 6 runs (102 atoms): 2,187 to 3,170 s each on 4 vCPUs (AMD EPYC).", "r²SCAN relaxation of the glass in the DFT code, 6 runs (102 atoms): 123 to 400 s each on 16 vCPUs (AMD EPYC, Intel Xeon).", "levels of the glass in the DFT code, once with HSE06 and twice with dielectric-dependent PBE0, 6 runs (102 atoms): 228 to 389 s each on 16 vCPUs (AMD EPYC, Intel Xeon).", "melt and quench of the insulator on the channel with PET-MAD, 10 runs (272 atoms): 1,093 to 1,656 s each on 16 vCPUs (AMD EPYC, Intel Xeon).", "r²SCAN relaxation of the stack in the DFT code, 10 runs (368 atoms): 179 to 360 s each on 16 vCPUs (AMD EPYC, Intel Xeon)."]}